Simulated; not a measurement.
{"material": "Hf0.5Zr0.5O2 with Al on 6.25% of the cation sites, compensating vacancies on 1.56% of the O sites and uncompensated vacancies on 3.12% of the O sites, stress-free", "wanted": "its permittivity, stiffness and piezoelectric constants", "series": ["Hf0.5Zr0.5O2 with 2 Al on cation sites, 1 anion vacancy and n uncompensated anion vacancies, in a cell of 32 formula units, stress-free: the number n changes", "Fluorite oxides with 2 Al on cation sites, 1 anion vacancy and 2 uncompensated anion vacancies, in a cell of 32 formula units, stress-free: the host changes", "Hf0.5Zr0.5O2 with 2 X on cation sites, 1 anion vacancy and 2 uncompensated anion vacancies, in a cell of 32 formula units, stress-free: the element X changes"], "method": "Plane-wave PAW DFT in our DFT code, at 0 K, in a neutral periodic cell of 32 formula units, Hf15Zr15Al2O61, with a smooth cutoff centred at 570 eV (510 in HSE06). Structures were searched with the learned potential PET-MAD, and relaxed on the forces of r²SCAN+rVV10. The cations are in one fixed quasi-random arrangement. Vacancies and guest anions are on the lowest sites that a search of each stress-free phase found. The search for the tetragonal phase leans against forms in which Hf and Zr lose their eighth bond, so such a form can lie lower. The cell's edges are relaxed and its angles held, but for the monoclinic one. Values in r²SCAN, PBEsol, LDA and HSE06 are each relaxed again in that functional, on its own lattice. Gaps are between the last filled and the first empty level on four k-points that include Γ, after a search for lower electronic states. Optical permittivities and Born charges are by perturbation theory, on k-points that our DFT code refines. The ions' harmonic response, the stiffness and the Berry phases are by finite differences on the k-point (¼, ¼, ¼), and in HSE06 on those four points.", "definitions": "Permittivities are relative and at fixed strain, stiffnesses are at fixed field, and piezoelectric constants are the proper ones. All are those of one domain, with no part from moving walls, hopping defects or a change of phase. Axes 1, 2 and 3 are x, y and z, which lie along or near each cell's a, b and c. In the polar phase a is the long axis, and c points along the polarisation as counted from the fluorite structure. The tetragonal phase has a cell like the fluorite's, and its fourfold axis is that of its largest shift, which is usually a. d33f is along c, with the plane across it clamped. A mean is a third of the trace. The effective polar frequency is that at which one vibration with all the Born charges' strength would give the ions' part of the permittivity. The shifts are means along axis 3, for a field or a strain along it, and linearity is tested only there. Coordinations are Hoppe's effective ones.", "known_errors": ["Mean errors of r²SCAN+rVV10 against measurements at room temperature, with marks that were set beforehand: monoclinic and polar fluorites' static permittivity, 17% on 4 values (mark 25%); bulk yttria-stabilised zirconia's static permittivity, 21% on 4 values (mark 20%) and 44% on 1 change with doping, which misses; doped tetragonal and cubic films' static permittivity, 41% on 6 values (mark 25%), which misses; yttria-stabilised zirconia's optical permittivity, 9% on 1 value (mark 10%).", "For HfO2 and its alloys alone, the sizes were off by these amounts: static permittivity −31 to +145% (8 values).", "For ZrO2 and its alloys alone, the sizes were off by these amounts: static permittivity −11 to +27% (6 values); optical permittivity +9% (1 value).", "Laboratories differ by up to about half on these permittivities. Stiffnesses, piezoelectric constants, strained films and uncompensated vacancies weren't checked against measurements.", "Against denser k-meshes, in one or two doped cells, the semilocal permittivities, stiffnesses and e33 moved by 0.2% at most, and the shears' e by under 2%, but the one k-point splits tetragonal HfO2's two equal principal values by up to 6%.", "In 16 polar cells VASP, along our DFT code's patterns of shifts, differed on average by 2.9% in the ions' part of ε33, 3.7% in e33 and 0.6% in C33.", "In 3 doped hafnias, the standard deviation between two or three quasi-random arrangements was 0 to 2% in the monoclinic phase's mean static permittivity, 1 to 5% in the polar one's, 18 to 39% in the tetragonal one's and 7 to 43% in e33.", "In 5 doped zirconias, the standard deviation between two or three quasi-random arrangements was 0 to 1% in the monoclinic phase's mean static permittivity, 1 to 10% in the polar one's, 2 to 7% in the tetragonal one's and 3 to 32% in e33."], "doubts": ["Some of these results are doubtful; see the notes after them."], "phases": {"polar orthorhombic (Pca2₁)": {"mean_static_permittivity": {"r²SCAN+rVV10": 24.4, "r²SCAN": 25.8, "PBEsol": 25.6, "LDA": 23.7, "HSE06": 24.3}, "static_permittivity_11_22_33": {"r²SCAN+rVV10": [20.9, 25.7, 26.6], "r²SCAN": [21.7, 27.3, 28.3], "PBEsol": [22.1, 27.5, 27.2], "LDA": [20.7, 25.5, 25.0], "HSE06": [20.7, 25.6, 26.5]}, "mean_optical_permittivity": {"r²SCAN+rVV10": 5.17, "r²SCAN": 5.14, "PBEsol": 5.69, "LDA": 5.73, "HSE06": 4.78}, "e33_C_per_m2": {"r²SCAN+rVV10": -1.55, "r²SCAN": -1.5, "PBEsol": -1.32, "LDA": -1.36, "HSE06": -1.36}, "e31_C_per_m2": {"r²SCAN+rVV10": -1.72, "r²SCAN": -2.17, "PBEsol": -1.4, "LDA": -0.92, "HSE06": -2.02}, "e32_C_per_m2": {"r²SCAN+rVV10": -1.24, "r²SCAN": -1.31, "PBEsol": -1.13, "LDA": -1.02, "HSE06": -1.23}, "e15_C_per_m2": {"r²SCAN+rVV10": -0.32, "r²SCAN": -0.41, "PBEsol": -0.22, "LDA": -0.06, "HSE06": -0.33}, "e24_C_per_m2": {"r²SCAN+rVV10": 0.81, "r²SCAN": 0.91, "PBEsol": 0.91, "LDA": 0.94, "HSE06": 0.83}, "d33_pm_per_V": {"r²SCAN+rVV10": -3.4, "r²SCAN": -3.2, "PBEsol": -2.6, "LDA": -3.0, "HSE06": -2.4}, "d31_pm_per_V": {"r²SCAN+rVV10": -4.2, "r²SCAN": -6.8, "PBEsol": -3.0, "LDA": -0.9, "HSE06": -5.9}, "d32_pm_per_V": {"r²SCAN+rVV10": -0.6, "r²SCAN": -0.3, "PBEsol": -1.0, "LDA": -1.2, "HSE06": -0.6}, "d15_pm_per_V": {"r²SCAN+rVV10": -5.5, "r²SCAN": -9.0, "PBEsol": -3.5, "LDA": -0.8, "HSE06": -6.8}, "d24_pm_per_V": {"r²SCAN+rVV10": 10.3, "r²SCAN": 12.8, "PBEsol": 12.6, "LDA": 12.0, "HSE06": 10.6}, "d33f_pm_per_V": {"r²SCAN+rVV10": -4.62, "r²SCAN": -4.53, "PBEsol": -3.83, "LDA": -3.73, "HSE06": -3.81}, "C11_C22_C33_GPa": {"r²SCAN+rVV10": [349, 381, 366], "r²SCAN": [320, 374, 362], "PBEsol": [344, 365, 356], "LDA": [383, 386, 372], "HSE06": [320, 382, 373]}, "C23_C13_C12_GPa": {"r²SCAN+rVV10": [127, 103, 138], "r²SCAN": [123, 90, 124], "PBEsol": [125, 108, 137], "LDA": [135, 127, 157], "HSE06": [123, 88, 121]}, "C44_C55_C66_GPa": {"r²SCAN+rVV10": [74, 65, 113], "r²SCAN": [70, 50, 101], "PBEsol": [72, 64, 109], "LDA": [78, 78, 121], "HSE06": [75, 52, 104]}, "Hill_bulk_and_shear_moduli_GPa": {"r²SCAN+rVV10": [201, 95], "r²SCAN": [189, 85], "PBEsol": [200, 92], "LDA": [220, 101], "HSE06": [191, 89]}, "gap_eV": {"r²SCAN+rVV10": 1.56, "r²SCAN": 1.54, "PBEsol": 1.23, "LDA": 1.18, "HSE06": 2.19}, "lattice_constants_A": {"r²SCAN+rVV10": [5.218, 5.01, 5.033], "r²SCAN": [5.235, 5.021, 5.049], "PBEsol": [5.207, 5.006, 5.026], "LDA": [5.161, 4.968, 4.984], "HSE06": [5.225, 5.016, 5.044]}, "what_explains_them_in_r²SCAN+rVV10": {"volume_per_cation_site_A3": 32.89, "density_g_per_cm3": 8.007, "by_element": {"Al": {"coordination": 5.0, "bond_A": 1.906, "bader_charge_e": 2.59, "mean_born_charge_e": 3.43, "shift_against_O_pm_per_MV_per_cm": 1.17, "shift_against_O_pm_per_percent_of_strain": -2.65}, "Hf": {"coordination": 6.4, "bond_A": 2.125, "bader_charge_e": 2.68, "mean_born_charge_e": 5.17, "shift_against_O_pm_per_MV_per_cm": 0.91, "shift_against_O_pm_per_percent_of_strain": -0.94}, "Zr": {"coordination": 6.4, "bond_A": 2.137, "bader_charge_e": 2.57, "mean_born_charge_e": 5.09, "shift_against_O_pm_per_MV_per_cm": 0.88, "shift_against_O_pm_per_percent_of_strain": -1.11}, "O": {"coordination": 3.3, "bond_A": 2.113, "bader_charge_e": -1.38, "mean_born_charge_e": -2.63}}, "largest_shear_stress_that_the_held_shape_leaves_GPa": 1.0, "anions'_mean_polar_shift_A": 0.263, "vacancies'_and_guest_anions'_sites": [{"what": "anion vacancy", "bonded_sites": ["Al", "Zr", "Zr"], "nearest_dopant_A": 2.1, "nearest_vacancy_A": 2.8}, {"what": "anion vacancy", "bonded_sites": ["Hf", "Zr", "Zr", "Zr"], "nearest_dopant_A": 4.0, "nearest_vacancy_A": 2.8}, {"what": "anion vacancy", "bonded_sites": ["Al", "Hf", "Hf", "Zr"], "nearest_dopant_A": 2.2, "nearest_vacancy_A": 4.2}], "effective_polar_frequency_per_cm": 297, "ions'_part_of_the_permittivity_33": {"linear": 21.6, "between fields of ±1 MV/cm": 21.6}, "with_the_ions_clamped": {"e33_C_per_m2": 0.58, "C33_GPa": 431}, "ions'_part_of_e33_C_per_m2": {"linear": -2.13, "between strains of ±0.5%": -2.13}}}, "tetragonal (P4₂/nmc)": {"mean_static_permittivity": {"r²SCAN+rVV10": 64.7, "r²SCAN": 53.1, "PBEsol": 79.3, "LDA": 47.0, "HSE06": 68.0}, "static_permittivity's_principal_values": {"r²SCAN+rVV10": [18.9, 61.7, 113.7], "r²SCAN": [19.1, 62.8, 77.3], "PBEsol": [20.2, 67.8, 150.0], "LDA": [20.3, 49.6, 71.2], "HSE06": [19.5, 74.7, 109.8]}, "mean_optical_permittivity": {"r²SCAN+rVV10": 5.18, "r²SCAN": 5.14, "PBEsol": 5.7, "LDA": 5.79, "HSE06": 4.8}, "gap_eV": {"r²SCAN+rVV10": 1.38, "r²SCAN": 1.38, "PBEsol": 1.05, "LDA": 0.94, "HSE06": 2.08}, "lattice_constants_A": {"r²SCAN+rVV10": [5.165, 5.043, 5.038], "r²SCAN": [5.192, 5.054, 5.049], "PBEsol": [5.15, 5.037, 5.032], "LDA": [5.081, 4.995, 4.992], "HSE06": [5.174, 5.046, 5.04]}, "share_of_Hf_and_Zr_with_eight_bonds_of_those_that_vacancies_allow": {"r²SCAN+rVV10": 0.96, "r²SCAN": 0.64, "PBEsol": 0.96, "LDA": 1.0, "HSE06": 0.96}, "no_value": {"r²SCAN+rVV10": "It's unstable against some strain, so nothing that rests on its stiffness is given."}, "what_explains_them_in_r²SCAN+rVV10": {"volume_per_cation_site_A3": 32.81, "density_g_per_cm3": 8.027, "by_element": {"Al": {"coordination": 4.0, "bond_A": 1.822, "bader_charge_e": 2.58, "mean_born_charge_e": 3.15, "shift_against_O_pm_per_MV_per_cm": 0.94}, "Hf": {"coordination": 6.4, "bond_A": 2.125, "bader_charge_e": 2.73, "mean_born_charge_e": 5.31, "shift_against_O_pm_per_MV_per_cm": 3.65}, "Zr": {"coordination": 6.2, "bond_A": 2.15, "bader_charge_e": 2.54, "mean_born_charge_e": 5.07, "shift_against_O_pm_per_MV_per_cm": 2.97}, "O": {"coordination": 3.1, "bond_A": 2.105, "bader_charge_e": -1.38, "mean_born_charge_e": -2.65}}, "largest_shear_stress_that_the_held_shape_leaves_GPa": 0.5, "anions'_mean_tetragonal_shift_along_a_b_c_A": [0.28, 0.0, 0.05], "vacancies'_and_guest_anions'_sites": [{"what": "anion vacancy", "bonded_sites": ["Al", "Zr", "Zr", "Zr"], "nearest_dopant_A": 2.4, "nearest_vacancy_A": 4.4}, {"what": "anion vacancy", "bonded_sites": ["Al", "Hf", "Hf", "Hf"], "nearest_dopant_A": 2.4, "nearest_vacancy_A": 5.7}, {"what": "anion vacancy", "bonded_sites": ["Zr", "Zr", "Zr", "Zr"], "nearest_dopant_A": 4.5, "nearest_vacancy_A": 4.4}], "effective_polar_frequency_per_cm": 169, "ions'_part_of_the_permittivity_33": {"linear": 84.8, "between fields of ±1 MV/cm": 77.4}}}, "monoclinic (P2₁/c)": {"mean_static_permittivity": {"r²SCAN+rVV10": 18.4, "r²SCAN": 18.5, "PBEsol": 19.5, "LDA": 19.0, "HSE06": 17.7}, "static_permittivity's_principal_values": {"r²SCAN+rVV10": [15.3, 19.2, 20.7], "r²SCAN": [15.4, 19.0, 21.0], "PBEsol": [16.2, 20.4, 22.0], "LDA": [15.5, 20.2, 21.2], "HSE06": [15.1, 18.1, 20.0]}, "mean_optical_permittivity": {"r²SCAN+rVV10": 5.04, "r²SCAN": 4.99, "PBEsol": 5.58, "LDA": 5.66, "HSE06": 4.63}, "Hill_bulk_and_shear_moduli_GPa": {"r²SCAN+rVV10": [156, 86]}, "gap_eV": {"r²SCAN+rVV10": 1.16, "r²SCAN": 1.15, "PBEsol": 0.83, "LDA": 0.79, "HSE06": 1.74}, "lattice_constants_A": {"r²SCAN+rVV10": [5.257, 5.096, 5.163], "r²SCAN": [5.294, 5.12, 5.161], "PBEsol": [5.258, 5.094, 5.155], "LDA": [5.196, 5.045, 5.122], "HSE06": [5.294, 5.123, 5.146]}, "what_explains_them_in_r²SCAN+rVV10": {"angles_deg": [90.0, 90.0, 99.0], "volume_per_cation_site_A3": 34.15, "density_g_per_cm3": 7.713, "by_element": {"Al": {"coordination": 5.2, "bond_A": 1.927, "bader_charge_e": 2.59, "mean_born_charge_e": 3.36, "shift_against_O_pm_per_MV_per_cm": 0.72}, "Hf": {"coordination": 6.5, "bond_A": 2.122, "bader_charge_e": 2.66, "mean_born_charge_e": 5.1, "shift_against_O_pm_per_MV_per_cm": 0.51}, "Zr": {"coordination": 6.2, "bond_A": 2.127, "bader_charge_e": 2.58, "mean_born_charge_e": 5.02, "shift_against_O_pm_per_MV_per_cm": 0.54}, "O": {"coordination": 3.3, "bond_A": 2.112, "bader_charge_e": -1.37, "mean_born_charge_e": -2.6}}, "largest_shear_stress_that_the_held_shape_leaves_GPa": 0.6, "vacancies'_and_guest_anions'_sites": [{"what": "anion vacancy", "bonded_sites": ["Al", "Zr", "Zr", "Zr"], "nearest_dopant_A": 2.2, "nearest_vacancy_A": 2.9}, {"what": "anion vacancy", "bonded_sites": ["Al", "Hf", "Zr"], "nearest_dopant_A": 2.1, "nearest_vacancy_A": 2.9}, {"what": "anion vacancy", "bonded_sites": ["Hf", "Hf", "Zr", "Zr"], "nearest_dopant_A": 5.9, "nearest_vacancy_A": 4.2}], "effective_polar_frequency_per_cm": 351, "ions'_part_of_the_permittivity_33": {"linear": 13.9, "between fields of ±1 MV/cm": 13.9}}}}, "changes": {"from": "Hf0.5Zr0.5O2 with Al on 6.25% of the cation sites and compensating vacancies on 1.56% of the O sites, stress-free", "the polar phase's mean static permittivity": {"r²SCAN+rVV10": -0.9, "r²SCAN": 0.0, "PBEsol": -1.2, "LDA": -1.8, "HSE06": -0.5, "methods_agree_on_the_sign": "too close to tell"}, "the polar phase's e33, in C/m²": {"r²SCAN+rVV10": -0.18, "r²SCAN": -0.35, "PBEsol": 0.07, "LDA": 0.13, "HSE06": -0.24, "methods_agree_on_the_sign": "no"}, "the polar phase's d33 with its plane clamped, in pm/V": {"r²SCAN+rVV10": -0.82, "r²SCAN": -1.49, "PBEsol": 0.43, "LDA": 0.48, "HSE06": -0.92, "methods_agree_on_the_sign": "no"}, "the tetragonal phase's mean static permittivity": {"r²SCAN+rVV10": 18.1, "r²SCAN": 8.4, "PBEsol": 29.0, "LDA": 5.4, "HSE06": 36.7, "methods_agree_on_the_sign": "yes", "note": "In at least one method the other case's tetragonal cell is far from its pure phase and is stable only as it's held."}, "the monoclinic phase's mean static permittivity": {"r²SCAN+rVV10": 0.4, "r²SCAN": 0.2, "PBEsol": 0.6, "LDA": 0.9, "HSE06": 0.0, "methods_agree_on_the_sign": "too close to tell"}}, "r²SCAN+rVV10_structure_of_the_polar_phase": {"cell_A": [[10.436, 0.0, 0.0], [0.0, 10.019, 0.0], [0.0, 0.0, 10.067]], "fractional_positions": {"Al": "0.0035 0.9952 0.9925; 0.7811 0.5077 0.7347", "Hf": "0.9829 0.9936 0.4927; 0.0135 0.7637 0.2413; 0.9859 0.4925 0.5015; 0.0061 0.2510 0.7496; 0.7361 0.7567 0.4973; 0.7338 0.2680 0.5173; 0.5221 0.7488 0.7516; 0.5180 0.7512 0.2473; 0.4827 0.4857 0.0016; 0.4844 0.4925 0.5078; 0.5101 0.2617 0.7575; 0.2669 0.9899 0.2508; 0.2345 0.7576 0.0016; 0.2338 0.7595 0.4989; 0.2273 0.2526 0.0002", "Zr": "0.0139 0.7611 0.7492; 0.9756 0.4927 0.9934; 0.0155 0.2558 0.2495; 0.7676 0.9908 0.7524; 0.7509 0.9934 0.2478; 0.7401 0.7578 0.9960; 0.7697 0.4897 0.2551; 0.7254 0.2662 0.9865; 0.4875 0.9881 0.0024; 0.4857 0.9921 0.5039; 0.5201 0.2587 0.2605; 0.2661 0.9872 0.7535; 0.2600 0.4915 0.7506; 0.2651 0.4896 0.2516; 0.2349 0.2576 0.5035", "O": "0.8655 0.8494 0.8604; 0.8850 0.8605 0.6139; 0.8621 0.8528 0.3620; 0.8849 0.9069 0.1028; 0.9335 0.5900 0.8113; 0.8167 0.5922 0.5710; 0.9363 0.5917 0.3217; 0.8221 0.6003 0.0849; 0.8344 0.3834 0.8692; 0.8843 0.3644 0.6308; 0.8681 0.3545 0.3801; 0.8803 0.3494 0.1211; 0.9188 0.1022 0.8630; 0.8265 0.1030 0.5881; 0.9255 0.0910 0.3180; 0.6187 0.8899 0.8780; 0.6367 0.8945 0.6234; 0.6145 0.8945 0.3651; 0.6843 0.6419 0.8162; 0.5655 0.6645 0.5658; 0.6822 0.6557 0.3233; 0.5664 0.6601 0.0667; 0.6383 0.4045 0.6521; 0.6189 0.3963 0.3862; 0.6302 0.3954 0.1230; 0.6745 0.1595 0.8211; 0.5672 0.1649 0.5757; 0.6843 0.1612 0.3403; 0.6189 0.1188 0.0979; 0.3692 0.8496 0.8774; 0.3854 0.8518 0.6274; 0.3659 0.8552 0.3754; 0.3908 0.8560 0.1267; 0.4366 0.5804 0.8167; 0.3149 0.5889 0.5680; 0.4339 0.5856 0.3215; 0.3155 0.5867 0.0685; 0.3577 0.3552 0.8772; 0.3823 0.3563 0.6275; 0.3701 0.3533 0.3785; 0.3857 0.3488 0.1263; 0.4316 0.0904 0.8261; 0.3186 0.0884 0.5728; 0.4341 0.0905 0.3219; 0.3251 0.0930 0.0738; 0.1119 0.9013 0.8819; 0.1346 0.8956 0.6238; 0.1136 0.8942 0.3733; 0.1411 0.8899 0.1268; 0.1841 0.6631 0.8215; 0.0689 0.6604 0.5683; 0.1811 0.6633 0.3137; 0.0610 0.6637 0.0636; 0.1025 0.3851 0.8736; 0.1309 0.3919 0.6258; 0.1183 0.3946 0.3755; 0.1323 0.3903 0.1222; 0.1781 0.1575 0.8188; 0.0658 0.1565 0.5749; 0.1818 0.1562 0.3246; 0.0652 0.1439 0.0739"}}, "notes_on_the_results": {"doubts": ["The polar phase's softest strain has a modulus of 60 GPa in r²SCAN+rVV10, 46 GPa in r²SCAN, 63 GPa in PBEsol, 77 GPa in LDA and 49 GPa in HSE06, so the constants d that involve it are uncertain.", "In r²SCAN the tetragonal cell has distorted with the cell's own period, and only 64% of the Hf and Zr that could have eight bonds keep them. That can halve its permittivity. The other methods are in a less distorted form.", "In r²SCAN+rVV10 the tetragonal cell would deform if it were wholly free, so its permittivity is only that of a held cell. The other methods weren't tested for that.", "The methods disagree widely on the tetragonal phase's mean static permittivity: from 47.0 to 79.3.", "The tetragonal phase's atoms moved further after its cell was relaxed, which leaves a stress of 0.6 GPa in r²SCAN."]}, "run_times": ["one phase's search with PET-MAD, and its r²SCAN+rVV10 relaxations in our DFT code, 3 runs (95 atoms): 912 to 1,065 s each on 4 vCPUs (AMD EPYC).", "one phase's search with PET-MAD, and its r²SCAN+rVV10 relaxations in our DFT code, 3 runs (95 atoms): 923 to 1,369 s each on 8 vCPUs (AMD EPYC).", "r²SCAN+rVV10 single points in our DFT code with a vacancy on each distinct site, and relaxations with steps from PET-MAD, 6 runs (93 to 94 atoms): 1,930 to 2,763 s each on 8 vCPUs (AMD EPYC).", "r²SCAN+rVV10 relaxations and responses to fields and strains, for 3 phases, in our DFT code (93 atoms): 260 s on one H200.", "the phases relaxed again in r²SCAN, in our DFT code, with steps from PET-MAD (93 atoms): 485 s on 8 vCPUs (AMD EPYC).", "r²SCAN relaxations and responses to fields and strains, for 3 phases, in our DFT code (93 atoms): 148 s on one H100.", "the phases relaxed again in PBEsol, in our DFT code, with steps from PET-MAD (93 atoms): 265 s on 8 vCPUs (AMD EPYC).", "PBEsol relaxations and responses to fields and strains, for 3 phases, in our DFT code (93 atoms): 130 s on one H200.", "the phases relaxed again in LDA, in our DFT code, with steps from PET-MAD (93 atoms): 695 s on 8 vCPUs (AMD EPYC).", "LDA relaxations and responses to fields and strains, for 3 phases, in our DFT code (93 atoms): 95 s on one H200.", "HSE06 relaxations and responses to fields and strains, for 3 phases, in our DFT code (93 atoms): 528 s on one H200."]}